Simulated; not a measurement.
{"formula": "Na2HgO2", "space_group": "I4/mmm", "property": "point defect", "of": {"defect": "interstitial Na"}, "method": {"name": "HSE06 supercell at one k-point, with the atoms held where r²SCAN left them after a search in PBEsol, and corrected for its size", "program": "VASP 6.6.1, with our DFT code for the band gap and the permittivities, and pydefect 0.10.1 for the correction"}, "notes": ["Charges from +1 to −1 were calculated, in a supercell of 60 atoms whose images lie 9.8 Å apart. There, at one mean-value k-point, away from Γ, VASP relaxed seven defect structures with PBEsol, and then, with r²SCAN, the best at each charge that the defect held. A relaxation stops, often at its first step in the second functional, once it is predicted to gain under 4 meV more in the first or 8 meV in the second, and that gain is counted. One that runs out of steps may have up to 50 meV left. The size correction (after Kumagai and Oba) uses a static permittivity of 5.8 to 7.3 by axis.", "The study in r²SCAN has these doubts. A charge more negative than 0 would be unusual for this defect, and isn't counted. Its last electrons may be trapped on the host's atoms beside it. Whether a charge more negative than +1 is stable isn't known, since that turns on an energy that this method can't give. The hybrid ran only on its structures, so a level beside a charge of −1 isn't settled here either.", "Only its likeliest places were calculated, so a lower one may have been missed. Only the nearest neighbours are listed, so longer bonds may be left out.", "The remaining notes are on the crystal's structure and ground state.", "The gap in r²SCAN is typically 20 to 30% too narrow, by our tests."], "caution": "Some of these results are doubtful; see the notes after them.", "structure": {"cell": {"a": 3.388, "c": 13.296}, "sites": [["Na", "4e", 0, 0, 0.3229], ["Hg", "2a", 0, 0, 0], ["O", "4e", 0, 0, 0.1487]], "relaxed_in": "r²SCAN", "starting_structure": "a measured one from the Crystallography Open Database"}, "values": {"host_band_gap_eV": 2.96, "stable_charges": [1, 0], "further_charges_may_be_stable": true, "transition_levels": [{"charges": "+1/0", "above_valence_band_eV": 2.73, "below_conduction_band_eV": 0.23, "kind": "shallow donor"}]}, "ground_state": {"method": "r²SCAN", "program": "our DFT code", "energy_above_hull_meV_per_atom": 0, "magnetic_order": "none"}, "notes_on_the_results": {"notes": ["VASP then ran HSE06 on three of the defect's structures and on the perfect cell, with the atoms held. Those are the states that were stable in r²SCAN or might become so, and the hybrid hasn't tested any other charge. The valence-band top is the perfect cell's highest level, moved by r²SCAN's step from its k-point to the true top, and the gap of 3.0 eV is HSE06's by our DFT code. These values leave out spin–orbit coupling, which narrows the ground state's gap by 0.09 eV.", "As the Fermi level rises through the gap, the defect's charge goes from +1 to 0. (+1/0) is shallow: no deeper state of its electron was found, and a hydrogen-like model with a calculated band mass of 0.67 free-electron masses binds it by roughly 0.23 eV. No negative state was found to be stable in the gap (though −1 misses by only 0.08 eV).", "Counting from the valence-band top, the study from r²SCAN's energies, in the same gap, has (+1/−1) at 2.71 eV. Not all of that study's levels are settled.", "At a charge of +1, it has 4 O at 2.13 to 2.15 Å and 4 Na at 2.35 Å.", "A shallow level's depth isn't the hybrid's own, since the model takes its mass and permittivity from the study in r²SCAN. HSE06 often makes so wide a gap too narrow, by a few tenths of an eV or, in the widest, by over 2 eV, so levels may lie further from one edge or both than is given, and one just inside the true gap may be missed.", "The remaining notes are on the crystal's structure and ground state.", "Learned potentials relaxed some other structures of this formula and put them higher, and DFT didn't calculate them, so one may still be lower."], "on_the_method": {"known_error": "This sort of defect wasn't checked systematically, but donors' levels deeper than 0.1 eV were 0.3 eV from measured ones on average, and anion vacancies' 0.5 eV."}}, "run_times": {"this_property": ["Our DFT code, r²SCAN single point (5 atoms, 147 k-points): 3 s on 4 vCPUs (AMD EPYC).", "Our DFT code, HSE06 single point with band energies, 2 runs (5 atoms, 147 k-points): 14 s (bands at 1 k-point) and 19 s (bands at 2 k-points) on 16 vCPUs (AMD EPYC).", "Our DFT code, r²SCAN single point with band energies (5 atoms, 243 k-points, bands at 4 k-points): 5 s on 4 vCPUs (AMD EPYC).", "Our DFT code, r²SCAN DFPT Γ-point phonons, permittivity and Born charges with their ground state (5 atoms, 243 k-points, further k-points of its own for the field's response): 24 s on 4 vCPUs (AMD EPYC).", "pydefect, finite-size charge corrections, 9 runs: 2 to 3 s each on 4 vCPUs (AMD EPYC), summing to 23 s.", "Its runs, timed or not, include those on the perfect crystal, and the semilocal search for the defect's structures."]}}